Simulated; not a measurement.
{"property": "XPS core-level shifts at a defect", "host": "diamond", "formula": "C", "space_group": "Fd-3m", "defect": "Al on a site of C next to a vacancy of C", "symbol": "Al_C–v_C(-3)", "charge": -3, "series": ["Core-level shifts of Al in diamond", "Core-level shifts of the host's atoms around a guest on a site of C next to a vacancy of C in diamond"], "method": "Every value is calculated by DFT, and not measured, in the plane-wave PAW program VASP 6.6.1. The cell has 216 sites, on a lattice from r²SCAN in our DFT code, with one mean-value k-point, a cutoff of 410 eV and the PAW files Al_GW and C. The start is the lowest state of this charge in an earlier search of many sites, shapes and spins, in r²SCAN and HSE06. Its relaxation is in the meta-GGA r²SCAN, as a closed shell. That state's bonds, charges and core levels are used to choose at most three atoms, within 5.5 Å of the defect. On that structure, r²SCAN, the screened hybrid HSE06 and the GGA PBEsol give each one's binding energy as the difference of two total energies (ΔSCF), without and with a whole core hole. Its electron leaves the cell, the valence electrons relax, and the atoms and the other core electrons are held. The hole has no spin, and there is no spin–orbit coupling. Such an energy holds a constant of the PAW file, so only its shift is given, from a reference in the same supercell. Our own code aligns each cell with the perfect one by its far atoms' core levels, and takes out the potential of a charged defect's images, as Kumagai and Oba's point charges (Phys. Rev. B 89, 195205) in the crystal's calculated static permittivity. The warm-ups start from neutral atoms' density, which in a charged cell draws a harmless warning from VASP's mixer (BRMIX).", "definitions": "A positive shift is to a higher binding energy. It's that between two peaks of one sample, with one Fermi level, in the limit of few defects. A defect that moves the Fermi level also moves all the peaks together, which isn't counted. A charged defect's own potential is counted, with no screening by free carriers or by a nearby defect of the other sign. The initial-state part is from the Kohn–Sham core level in the ground state, and the screening part is the rest, which is negative where the electrons screen the hole better than at the reference. The final state is the one that an SCF with a closed shell reached, and there are no satellites, widths or intensities. Few atoms lie beside a dilute defect, so a shift doesn't show that its peak could be seen. A small v is a vacancy.", "lab_check": "This method missed its lab check, whose mark was a mean miss of 25%. On 36 shifts of a host's atom with one or two known bonds changed, r²SCAN's mean miss was 0.63 eV, or 56% of the measured shifts' mean size (59% in HSE06 and 52% in PBEsol). Of the 34 that were measured at 0.3 eV or more, it gave 33 the right sign and 1 almost no shift, but it gave the smaller shift of Si–H in silicon the wrong sign. All are lines of O, C, Si, Ge or As, so no metal's line was checked, and none was measured at a lone defect in a bulk crystal. They are of the same bond at a surface, at an interface or in a film, where its strain, screening and charge differ. Our shift was too large in 13 of the 14 where our defect was charged (mostly O–H), and too small in 15 of the 22 where it was neutral. On 6 shifts between two forms of a guest, mostly in heavily doped or implanted samples, r²SCAN's mean miss was 2.55 eV (89%), with every sign right. Most of that miss is from two shifts in SiO₂ between forms of opposite charge, which it made about 2.5 times too large.", "known_error": "In our tests in r²SCAN, a cell about twice as large moved 35 shifts at 16 charged defects by a mean 0.02 eV (1.5% of their mean size) and at most 0.08, and 12 shifts at 6 neutral ones by a mean 0.04 eV (6%) and at most 0.15, at a deep defect in silicon. A cutoff of 600 eV with harder PAW files for the light elements moved 20 shifts by a mean 0.01 eV (0.7%). Like atoms' core levels in the perfect cells differ by up to 0.04 eV, and mostly by under 0.01, so a shift of under 0.1 eV means little. Searching 61 defects again, with three times the random moves, found a lower state at 7 of their 183 stable charges (4%).", "notes": ["With one k-point, atoms that should be alike beside a deep defect in silicon can differ in their places and shifts, and the most shifted of them is the one given. This host has shown the same error.", "In our tests on a few gas molecules, the frozen core of this PAW file for Al put two Al 2p shifts a mean 0.15 eV (12%) off all-electron ΔSCF's in PySCF."], "lines": [{"line": "Al 2p", "atom": "Al1", "which": "the defect's own Al", "neighbours_in_r²SCAN": "6 C at 2.00 Å", "against": "the line of Al_C(-1) in the same crystal", "shift_eV": {"r²SCAN": -1.39, "HSE06": -1.43, "PBEsol": -1.47}, "agreement_between_methods": "The three methods agree on the sign. They span 0.08 eV, or 6% of their mean size.", "parts_in_r²SCAN_eV": {"initial_state": -1.33, "screening": -0.06}, "alignment_and_images_included_in_r²SCAN_eV": -1.32, "reference_sites_in_r²SCAN": [{"neighbours": "4 C at 1.77 Å"}]}, {"line": "C 1s", "atom": "C2", "which": "the C whose bonds the defect changes most, or one of several such, which is on or near a site of its own, 2.0 Å from the nearest part of the defect", "neighbours_in_r²SCAN": "3 C at 1.51 to 1.52 Å and 1 Al at 2.00 Å", "against": "the line of C in the perfect crystal", "shift_eV": {"r²SCAN": -4.84, "HSE06": -4.94, "PBEsol": -4.74}, "agreement_between_methods": "The three methods agree on the sign. They span 0.20 eV, or 4% of their mean size.", "parts_in_r²SCAN_eV": {"initial_state": -4.89, "screening": 0.05}, "alignment_and_images_included_in_r²SCAN_eV": -1.85, "reference_sites_in_r²SCAN": [{"neighbours": "4 C at 1.54 Å"}]}], "structure_in_r²SCAN": {"shape": "One Al lies about midway between a 4-fold site of C and a 4-fold site of C, both empty, with 6 C at 2.00 Å.", "largest_force_eV_per_Å": 0.01, "nearest_and_most_shifted_atoms": {"columns": "atom, x, y and z (Å from the defect's middle), and initial-state shift (eV; Al 2p and C 1s) from its own site in the perfect crystal, or for one of the defect's own atoms from its reference", "rows": ["Al1 0.000 0.000 0.000 -1.33", "C2 -0.552 -1.357 -1.357 -4.89", "C3 0.552 1.357 1.357 -4.89", "C4 -1.357 1.357 -0.552 -4.89", "C5 -1.357 -0.552 1.357 -4.89", "C6 1.357 -1.357 0.552 -4.89", "C7 1.357 0.552 -1.357 -4.89", "C8 -2.247 0.461 -1.372 -2.55", "C9 -1.372 -0.461 -2.247 -2.55", "C10 1.373 2.247 0.461 -2.55", "C11 1.373 0.461 2.247 -2.55", "C12 -1.372 -2.247 -0.461 -2.55", "C13 2.247 -0.461 1.372 -2.55", "C14 -2.247 -1.372 0.461 -2.55", "C15 2.247 1.372 -0.461 -2.55", "C16 -0.461 2.247 -1.372 -2.55"]}, "references": {"Al_C(-1)": "One Al lies on a 4-fold site of C, with 4 C at 1.77 Å."}, "primitive_cell_Å": ["0.0000 1.7799 -1.7799", "-1.7799 -1.7799 0.0000", "0.0000 1.7799 1.7799"], "supercell_matrix": [[-3, 0, 3], [-3, 0, -3], [-3, -6, -3]], "nearest_image_Å": 10.7}, "run_times": ["r²SCAN relaxation in VASP, with core levels and a triplet's single point, 2 runs (215 to 216 atoms): 335 to 411 s each on 16 vCPUs (AMD EPYC, Intel Xeon).", "r²SCAN relaxation of the perfect cell in VASP, with core levels and Bader charges (216 atoms): 156 s on 16 vCPUs (AMD EPYC).", "r²SCAN single point in VASP, and its Bader charges in critic2 (216 atoms): 141 s on 16 vCPUs (AMD EPYC).", "r²SCAN single points without a core hole and with each, in VASP, from a semilocal warm-up, 3 runs (215 to 216 atoms): 201 to 297 s each on 16 vCPUs (AMD EPYC, Intel Xeon).", "HSE06 single point without a core hole, in VASP, from a semilocal warm-up, 3 runs (215 to 216 atoms): 280 to 385 s each on 16 vCPUs (AMD EPYC).", "HSE06 single point with a core hole, in VASP, from a semilocal warm-up, 4 runs (215 to 216 atoms): 319 to 616 s each on 16 vCPUs (AMD EPYC).", "PBEsol single points without a core hole and with each, in VASP, from a semilocal warm-up, 3 runs (215 to 216 atoms): 115 to 221 s each on 16 vCPUs (AMD EPYC).", "PBEsol single point without a core hole, in VASP, from a semilocal warm-up (216 atoms): 80 s on 16 vCPUs (AMD EPYC)."]}